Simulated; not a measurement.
{"series": "Ions by the loss of OMe from Sn(OMe)3X, in the gas", "what_changes": "the ligand X", "about": "These values are gathered from the members' own records, and the series may have further members that aren't given here. A pair of members is compared in the methods that have both. The methods disagree on it if two put it in opposite orders, each by more than any stated margin, and it's otherwise too close to tell if one is within that margin. Signs are counted likewise. A percentage is null where the mean size is within the margin. Agreement between methods doesn't show that they're right.", "quantities": [{"quantity": "the threshold at 0 K of dissociative attachment, with the electron on what is lost, in eV", "methods_and_checks": ["A threshold is the least energy that an electron has to bring for the parts at rest, with no barrier or resonance calculated, and a negative one means that the step gives out energy. Single points in PySCF, in a triple-zeta basis with diffuse functions (quadruple zeta for CCSD(T)), on ωB97X-D3(BJ) structures, with a shared spin–orbit shift and, unless the value is vertical, zero-point energy. A member may never have been made. Each ion has the lowest form that any start reached. Other isomers weren't searched for, and may lie lower. Thresholds of attachment aren't checked against measurements."], "members": [{"member": "e⁻ + SnH(OMe)3 → SnH(OMe)2 + OCH3⁻ (X = H)", "ωB97M-V": 1.76, "PBE0-D3(BJ)": 1.65, "r²SCAN-D4": 1.56, "B2GP-PLYP-D3(BJ)": 1.78, "CCSD(T)": 1.88}, {"member": "e⁻ + SnMe(OMe)3 → SnMe(OMe)2 + OCH3⁻ (X = Me)", "ωB97M-V": 1.8, "PBE0-D3(BJ)": 1.68, "r²SCAN-D4": 1.58, "B2GP-PLYP-D3(BJ)": 1.8}, {"member": "e⁻ + Sn(OMe)4 → Sn(OMe)3 + OCH3⁻ (X = OMe, methoxo)", "ωB97M-V": 1.58, "PBE0-D3(BJ)": 1.46, "r²SCAN-D4": 1.34, "B2GP-PLYP-D3(BJ)": 1.61, "CCSD(T)": 1.73}], "agreement": {"margin": 0.05, "all methods": {"on_each_member's_sign": {"agree": 3, "disagree": 0}, "on_each_pair's_order": {"agree": 2, "disagree": 0, "too_close_to_tell": 1}}, "PBE0-D3(BJ) against ωB97M-V": {"on_each_member's_sign": {"agree": 3, "disagree": 0}, "on_each_pair's_order": {"agree": 2, "disagree": 0, "too_close_to_tell": 1}, "mean_difference": -0.117, "mean_absolute_difference_as_percent_of_the_mean_size": 6.8, "mean_absolute_difference_in_changes_between_members_as_percent_of_their_mean_size": 4.5}, "r²SCAN-D4 against ωB97M-V": {"on_each_member's_sign": {"agree": 3, "disagree": 0}, "on_each_pair's_order": {"agree": 2, "disagree": 0, "too_close_to_tell": 1}, "mean_difference": -0.22, "mean_absolute_difference_as_percent_of_the_mean_size": 12.8, "mean_absolute_difference_in_changes_between_members_as_percent_of_their_mean_size": 18.2}, "B2GP-PLYP-D3(BJ) against ωB97M-V": {"on_each_member's_sign": {"agree": 3, "disagree": 0}, "on_each_pair's_order": {"agree": 2, "disagree": 0, "too_close_to_tell": 1}, "mean_difference": 0.0167, "mean_absolute_difference_as_percent_of_the_mean_size": 1.0, "mean_absolute_difference_in_changes_between_members_as_percent_of_their_mean_size": 13.6}, "CCSD(T) against ωB97M-V": {"on_each_member's_sign": {"agree": 2, "disagree": 0}, "on_each_pair's_order": {"agree": 1, "disagree": 0}, "mean_difference": 0.135, "mean_absolute_difference_as_percent_of_the_mean_size": 8.1, "mean_absolute_difference_in_changes_between_members_as_percent_of_their_mean_size": 16.7}}}, {"quantity": "the threshold at 0 K of dissociative ionisation, in eV", "methods_and_checks": ["A threshold is the least energy that an electron has to bring for the parts at rest, with no barrier or resonance calculated, and a negative one means that the step gives out energy. Single points in PySCF, in a triple-zeta basis with diffuse functions (quadruple zeta for CCSD(T)), on ωB97X-D3(BJ) structures, with a shared spin–orbit shift and, unless the value is vertical, zero-point energy. A member may never have been made. Each ion has the lowest form that any start reached. Other isomers weren't searched for, and may lie lower. The check that follows covers only the members that are marked as within it. On 16 measured thresholds of dissociative ionisation (of halomethanes, three hydrides and three carbonyls), ωB97M-V is off by a mean of 0.25 eV (2.1%), which passes the limit of 3% that was set beforehand, as do its trends."], "members": [{"member": "e⁻ + SnH(OMe)3 → SnH(OMe)2⁺ + OCH3 + 2 e⁻ (X = H)", "ωB97M-V": 10.57, "PBE0-D3(BJ)": 10.4, "r²SCAN-D4": 10.39, "B2GP-PLYP-D3(BJ)": 10.56, "CCSD(T)": 10.72}, {"member": "e⁻ + SnMe(OMe)3 → SnMe(OMe)2⁺ + OCH3 + 2 e⁻ (X = Me)", "ωB97M-V": 10.26, "PBE0-D3(BJ)": 10.06, "r²SCAN-D4": 10.06, "B2GP-PLYP-D3(BJ)": 10.24}, {"member": "e⁻ + Sn(OMe)4 → Sn(OMe)3⁺ + OCH3 + 2 e⁻ (X = OMe, methoxo)", "ωB97M-V": 10.67, "PBE0-D3(BJ)": 10.46, "r²SCAN-D4": 10.42, "B2GP-PLYP-D3(BJ)": 10.64, "CCSD(T)": 10.79}], "agreement": {"margin": 0.05, "all methods": {"on_each_member's_sign": {"agree": 3, "disagree": 0}, "on_each_pair's_order": {"agree": 2, "disagree": 0, "too_close_to_tell": 1}}, "PBE0-D3(BJ) against ωB97M-V": {"on_each_member's_sign": {"agree": 3, "disagree": 0}, "on_each_pair's_order": {"agree": 3, "disagree": 0}, "mean_difference": -0.193, "mean_absolute_difference_as_percent_of_the_mean_size": 1.8, "mean_absolute_difference_in_changes_between_members_as_percent_of_their_mean_size": 9.8}, "r²SCAN-D4 against ωB97M-V": {"on_each_member's_sign": {"agree": 3, "disagree": 0}, "on_each_pair's_order": {"agree": 2, "disagree": 0, "too_close_to_tell": 1}, "mean_difference": -0.21, "mean_absolute_difference_as_percent_of_the_mean_size": 2.0, "mean_absolute_difference_in_changes_between_members_as_percent_of_their_mean_size": 17.1}, "B2GP-PLYP-D3(BJ) against ωB97M-V": {"on_each_member's_sign": {"agree": 3, "disagree": 0}, "on_each_pair's_order": {"agree": 3, "disagree": 0}, "mean_difference": -0.02, "mean_absolute_difference_as_percent_of_the_mean_size": 0.2, "mean_absolute_difference_in_changes_between_members_as_percent_of_their_mean_size": 4.9}, "CCSD(T) against ωB97M-V": {"on_each_member's_sign": {"agree": 2, "disagree": 0}, "on_each_pair's_order": {"agree": 1, "disagree": 0}, "mean_difference": 0.135, "mean_absolute_difference_as_percent_of_the_mean_size": 1.3, "mean_absolute_difference_in_changes_between_members_as_percent_of_their_mean_size": 30.0}}}, {"quantity": "the threshold at 0 K of dissociative attachment, with the electron on what remains, in eV", "methods_and_checks": ["A threshold is the least energy that an electron has to bring for the parts at rest, with no barrier or resonance calculated, and a negative one means that the step gives out energy. Single points in PySCF, in a triple-zeta basis with diffuse functions (quadruple zeta for CCSD(T)), on ωB97X-D3(BJ) structures, with a shared spin–orbit shift and, unless the value is vertical, zero-point energy. A member may never have been made. Each ion has the lowest form that any start reached. Other isomers weren't searched for, and may lie lower. Thresholds of attachment aren't checked against measurements."], "members": [{"member": "e⁻ + SnH(OMe)3 → SnH(OMe)2⁻ + OCH3 (X = H)", "ωB97M-V": 0.63, "PBE0-D3(BJ)": 0.55, "r²SCAN-D4": 0.51, "B2GP-PLYP-D3(BJ)": 0.74, "CCSD(T)": 0.81}, {"member": "e⁻ + SnMe(OMe)3 → SnMe(OMe)2⁻ + OCH3 (X = Me)", "ωB97M-V": 0.8, "PBE0-D3(BJ)": 0.74, "r²SCAN-D4": 0.66, "B2GP-PLYP-D3(BJ)": 0.89}, {"member": "e⁻ + Sn(OMe)4 → Sn(OMe)3⁻ + OCH3 (X = OMe, methoxo)", "ωB97M-V": -0.08, "PBE0-D3(BJ)": -0.13, "r²SCAN-D4": -0.18, "B2GP-PLYP-D3(BJ)": 0.03, "CCSD(T)": 0.12}], "agreement": {"margin": 0.05, "all methods": {"on_each_member's_sign": {"agree": 2, "disagree": 1}, "on_each_pair's_order": {"agree": 3, "disagree": 0}}, "PBE0-D3(BJ) against ωB97M-V": {"on_each_member's_sign": {"agree": 3, "disagree": 0}, "on_each_pair's_order": {"agree": 3, "disagree": 0}, "mean_difference": -0.0633, "mean_absolute_difference_as_percent_of_the_mean_size": 12.6, "mean_absolute_difference_in_changes_between_members_as_percent_of_their_mean_size": 3.4}, "r²SCAN-D4 against ωB97M-V": {"on_each_member's_sign": {"agree": 3, "disagree": 0}, "on_each_pair's_order": {"agree": 3, "disagree": 0}, "mean_difference": -0.12, "mean_absolute_difference_as_percent_of_the_mean_size": 23.8, "mean_absolute_difference_in_changes_between_members_as_percent_of_their_mean_size": 4.5}, "B2GP-PLYP-D3(BJ) against ωB97M-V": {"on_each_member's_sign": {"agree": 2, "disagree": 0, "too_close_to_tell": 1}, "on_each_pair's_order": {"agree": 3, "disagree": 0}, "mean_difference": 0.103, "mean_absolute_difference_as_percent_of_the_mean_size": 20.5, "mean_absolute_difference_in_changes_between_members_as_percent_of_their_mean_size": 2.3}, "CCSD(T) against ωB97M-V": {"on_each_member's_sign": {"agree": 1, "disagree": 1}, "on_each_pair's_order": {"agree": 1, "disagree": 0}, "mean_difference": 0.19, "mean_absolute_difference_as_percent_of_the_mean_size": 53.5, "mean_absolute_difference_in_changes_between_members_as_percent_of_their_mean_size": 2.8}}}]}